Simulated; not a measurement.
{"formula": "SrCuScS3", "space_group": "Cmcm", "property": "self-trapping of a carrier as a small polaron", "of": {"carrier": "electron"}, "method": {"name": "r²SCAN supercell at one k-point, searched from several distortions in PBEsol, with the carrier's self-interaction avoided by taking its energy from an orbital of the distorted, neutral cell and its forces from a run with a twentieth of it", "program": "VASP 6.6.1, with our DFT code for the permittivities", "known_error": "In 34 cases in oxides and halides, of which only three were free holes, it agreed with measurement on whether a carrier traps itself."}, "notes": ["A starting distortion around a single atom was calculated for Sc, and for no other element.", "Only a few of the crystal's bonds and sites were distorted, so a trap elsewhere isn't ruled out.", "The remaining notes are on the crystal's structure and ground state.", "r²SCAN puts Cu's and Ag's filled d levels too high, so such a compound's gap is typically 0.6 to 1.1 eV too narrow, and can close."], "structure": {"cell": {"a": 3.827, "b": 12.906, "c": 9.744}, "sites": [["Sr", "4c", 0, 0.2522, 0.25], ["Cu", "4c", 0, 0.5292, 0.25], ["Sc", "4a", 0, 0, 0], ["S", "4c", 0, 0.9275, 0.25], ["S", "8f", 0, 0.3679, 0.5587]], "relaxed_in": "r²SCAN", "starting_structure": "a calculated one, made by putting other elements into a structure from the Materials Project or the Crystallography Open Database and relaxing it with the learned potential PET-OMat"}, "values": {"trapping_energy_eV": 0.0}, "ground_state": {"method": "r²SCAN", "program": "our DFT code", "energy_above_hull_meV_per_atom": 0, "magnetic_order": "none"}, "notes_on_the_results": {"notes": ["The supercell has 60 atoms, and its images lie 9.7 Å apart. In that cell, at one mean-value k-point, away from Γ, VASP relaxed two starting distortions with PBEsol, in which none bound the electron, and then the likeliest of them with r²SCAN. In r²SCAN, at that k-point, the undistorted cell's lowest empty orbital is 72% on Sc, 10% on Sr, 10% on Cu and 8% on S, counting only what lies within spheres about the atoms, which would miss much of it if it is s-like.", "No self-trapped electron was found. From the likeliest starting structure it spread too far to count as localised in both functionals, even when the forces that it exerts on the atoms were artificially increased. So the trapping energy is given as 0. A large polaron, wider than the cell, isn't ruled out."]}, "run_times": {"this_property": ["Our DFT code, r²SCAN single point (12 atoms, 48 k-points): 9 s on 4 vCPUs (Intel Xeon).", "Our DFT code, r²SCAN DFPT Γ-point phonons, permittivity and Born charges with their ground state (12 atoms, 96 k-points, further k-points of its own for the field's response): 53 s on 16 vCPUs (AMD EPYC).", "pydefect, finite-size charge corrections: 3 s on 4 vCPUs (Intel Xeon)."]}}